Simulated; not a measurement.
{"film": "amorphous In–Zn oxide (In:Zn = 1:2)", "defect": "one H in an oxygen vacancy", "method": "Plane-wave PAW DFT in VASP 6.6.1, with the potentials In_d, Ga_d_GW, Zn, O and H, at 450 eV, in a periodic amorphous cell of about 72 metal atoms, made self-consistent at the one k-point (¼, ¼, ¼). Each run begins with a rough one in PBEsol, which in a charged cell gives a BRMIX warning, as it starts from neutral atoms. Every run is a single point at a structure that r²SCAN relaxed in our DFT code, in a cell that a learned potential had quenched. A defect's structure is a minimum from a search about one site. It needn't be the lowest there, nor its charge the stable one. The cell has one defect for about 100 O, and a uniform background cancels any charge. Its O are matched to the perfect film's by the least movement, which also names any vacant site, and a distance from the defect is from the nearest of that site and its H. r²SCAN and LAK are meta-GGAs, and HSE06 is a screened hybrid. A quadrupole coupling, as NMR sees it, is C_Q = eQV_zz/h, where V_zz is the largest principal value in size of the electric field gradient at the nucleus, with the atoms at rest and no spin. η is that tensor's asymmetry, from 0 to 1, and near 1 the sign of C_Q means little. Q is 2.85783 for ²H, −25.58 for ¹⁷O, 772 for ¹¹⁵In, 107 for ⁷¹Ga and 122 for ⁶⁷Zn, in mb (Pyykkö, Mol. Phys. 116, 1328, 2018), the last good to 8%. The cores are frozen, so their polarisation is left out. The atoms described are any H, any hydroxyl's O, the nearest metal to any H on metal and, where electrons are trapped, the nearby metal or pair of metals whose spheres gain most s electrons in r²SCAN. Beside an H, those must also match the metals that hold the electrons in our DFT code. If that leaves no O or no metal, the most changed one is added, which is that within 4 Å whose 1s level the defect moves most, up or down. In, Ga and Zn count as bonded to O within 2.65, 2.35 and 2.5 Å, and to H within 2.45, 2.2 and 2.25, and H to O within 1.3.", "film's_making": "The film is modelled by 7 cubic, periodic and stoichiometric cells of 156 atoms, with no surface and no hydrogen of their own. A learned potential cooled each from a melt, at 10 K/ps from 1,900 to 700 K, at no pressure. 1 more of this film's cells was dropped for beginning to crystallise. r²SCAN relaxed the cells to zero pressure, though a cube keeps a shear stress of about 1 GPa, and aged them: it put a vacancy (neutral, and +2) or a proton at each O, or a hydride beside each metal atom, relaxed, undid that and relaxed again, and kept any form that was over 0.04 eV lower with no O–O or metal–metal bond. A wider search can still find lower ones. A sputtered or ALD film isn't made so, and its structure may differ.", "known_errors": "Against PySCF's r²SCAN with all electrons in 11 small molecules, the gradients at In, Ga and Zn were on average 10 to 12% too small with the usual potentials, and 2 to 4% with semicore ones, which free the next s and p shells. With either they were about 4% too small at O, and 3% too large at H. In four cells of amorphous InGaZnO₄, semicore potentials raised In's by 10%, Ga's by 9% and Zn's by 4%. No value here is corrected for that. In five defects' cells with the usual potentials, a cutoff of 600 eV or four k-points moved an element's in r²SCAN by under 1% on average. No larger cell was tried, and no second code has repeated a film.", "lab_check": "Against seven measured couplings of Zn, Ga and O in crystalline oxides and hydroxides, r²SCAN's median miss was 20%, which misses our bar of 15%, LAK's 20% and HSE06's 18%. r²SCAN's were 20 to 26% too small at three Ga, 43% at the one Zn, and up to 17% too large at three O. With semicore potentials, which we tried afterwards, its median miss was 18%. We found none at In or H, or in a film.", "series": "Quadrupole couplings: single H atoms in oxygen vacancies in amorphous In–Zn oxide (In:Zn = 1:2)", "cell": {"name": "cell 5, site 74", "atoms_with_no_defect": "In24 Zn48 O84", "side_Å": 12.48, "film's_density_g/cm³": 6.17}, "charge": "+1", "hydrogen_is": "H on metal", "metals_about_the_vacant_site_in_the_perfect_film": "InZn3", "atoms_within_4_Å_of_the_defect_or_described_below,_by_their_numbers_in_this_cell,_xyz_in_Å": "the vacant site: 0.13 0.55 0.20; H 155: 0.00 0.00 0.00; Zn 45: 1.61 -0.05 -0.46; In 5: -1.32 0.83 -1.04; O 99: -0.40 2.35 0.60; Zn 62: -0.25 -1.06 1.64; O 140: 1.91 -1.03 1.28; O 146: -1.28 -0.95 -2.13; O 75: 1.46 -1.79 -1.34; O 153: -1.48 0.34 2.39; Zn 70: 0.90 2.50 1.96; Zn 31: -0.37 -2.54 -1.23; O 91: -0.88 -2.71 0.65; O 147: 3.00 1.16 -0.88; In 12: -2.23 2.24 1.70; O 137: -3.06 1.33 -0.05; O 148: -1.00 2.51 -2.22; O 112: 1.28 1.26 3.38; Zn 47: 2.47 -2.57 0.14; In 1: -0.62 4.04 -0.71; In 8: 2.89 0.24 2.61; O 128: 2.35 3.44 1.10; Zn 26: 2.69 3.25 -0.80; O 121: -3.44 -1.73 -0.23; O 74: 0.31 -2.28 3.13", "nuclei": [{"nucleus": "²H of atom 155", "is": "an H on metal", "neighbours_(and_how_many_O_each_metal_has)": "Zn at 1.68 Å (3 O), In at 1.87 Å (4 O), Zn at 1.97 Å (4 O); nearest O at 2.46 and 2.52 Å", "C_Q_MHz": {"r²SCAN": 0.05, "LAK": 0.051, "HSE06": -0.052}, "η": {"r²SCAN": 0.98, "LAK": 0.96, "HSE06": 0.96}}, {"nucleus": "¹⁷O of atom 140", "is": "the most changed O within 4 Å", "neighbours_(and_how_many_O_each_metal_has)": "Zn at 1.99 Å (4 O), Zn at 2.02 Å (3 O), In at 2.08 Å (4 O), Zn at 2.20 Å (4 O)", "from_the_defect_Å": 2.52, "in_the_perfect_film": "Zn at 1.94 Å (4 O), Zn at 2.06 Å (4 O), In at 2.08 Å (4 O), Zn at 2.35 Å (5 O)", "moved_from_there_Å": 0.18, "in_the_perfect_film_in_r²SCAN": {"C_Q_MHz": -3.18, "η": 0.41}, "C_Q_MHz": {"r²SCAN": -2.09, "LAK": -1.94, "HSE06": -2.2}, "η": {"r²SCAN": 0.68, "LAK": 0.71, "HSE06": 0.68}}, {"nucleus": "⁶⁷Zn of atom 45", "is": "the nearest metal to an H on metal", "neighbours": "O at 1.89, 1.96 and 2.02 Å; H at 1.68 Å; nearest metal Zn at 2.73 Å", "from_the_defect_Å": 1.68, "in_the_perfect_film": "O at 1.90, 1.92, 1.94 and 2.06 Å; nearest metal Zn at 2.66 Å", "moved_from_there_Å": 0.19, "in_the_perfect_film_in_r²SCAN": {"C_Q_MHz": 23.1, "η": 0.47}, "C_Q_MHz": {"r²SCAN": -22.3, "LAK": -22.6, "HSE06": -23.3}, "η": {"r²SCAN": 0.45, "LAK": 0.46, "HSE06": 0.43}}], "other_atoms_within_4_Å": {"columns": "the atom (and its neighbours), its distance from the defect in Å, C_Q in MHz in the perfect film in r²SCAN, the same here in r²SCAN, LAK and HSE06, and η here in r²SCAN", "rows": ["In 5 (4 O and 1 H, was 4 O) 1.87 -209 -188 -185 -198 0.77", "O 99 (In3Zn, was In2Zn2) 1.91 -3.10 2.80 2.67 2.85 0.77", "Zn 62 (4 O and 1 H, was 5 O) 1.97 -16.2 12.8 13.1 13.1 0.95", "O 146 (InZn3) 2.66 -3.15 -3.24 -3.14 -3.35 0.66", "O 75 (Zn4) 2.68 1.93 1.87 1.79 1.91 0.63", "O 153 (InZn3) 2.72 3.13 -3.57 -3.44 -3.72 0.85", "Zn 70 (4 O) 2.74 13.3 25.6 26.1 26.0 0.43", "Zn 31 (4 O) 2.85 -11.9 -11.4 -11.6 -11.5 0.70", "O 91 (In2Zn2) 2.92 1.78 1.67 1.62 1.64 0.35", "O 147 (Zn4) 3.13 1.84 2.42 2.38 2.46 0.94", "In 12 (5 O) 3.26 -284 275 273 297 0.81", "O 137 (In3Zn) 3.29 2.70 -2.60 -2.48 -2.71 0.81", "O 148 (In4) 3.31 -2.27 -2.77 -2.57 -2.95 0.46", "O 112 (In2Zn2) 3.45 -3.24 -2.86 -2.64 -3.06 0.43", "Zn 47 (4 O) 3.57 -18.6 -18.4 -18.6 -19.3 0.05", "In 1 (6 O) 3.67 -138 -105 105 -110 0.99", "In 8 (4 O) 3.68 158 171 169 182 0.95", "O 128 (Zn4) 3.75 -2.11 1.91 1.78 1.97 0.43", "Zn 26 (4 O) 3.85 15.4 12.7 12.8 12.8 0.99", "O 121 (In2Zn) 3.85 4.26 4.67 4.30 4.92 0.46", "O 74 (In2Zn2) 3.89 -3.18 -3.28 -3.13 -3.41 0.40"]}, "run_times": ["r²SCAN ground state, with core levels and field gradients, in VASP, 2 runs (156 atoms): 553 to 573 s each on 16 vCPUs (AMD EPYC, Intel Xeon).", "LAK ground state, with core levels and field gradients, in VASP (156 atoms): 633 s on 16 vCPUs (AMD EPYC).", "HSE06 ground state, with core levels and field gradients, in VASP (156 atoms): 1,755 s on 16 vCPUs (Intel Xeon)."]}